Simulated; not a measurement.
{"formula": "CaRhSi2", "space_group": "Pnma", "property": "relaxed structure and formation energy", "method": {"name": "r²SCAN", "program": "dft", "known_error": "On alloys and other crystals with few anions or none in our tests, it missed measured formation enthalpies by 0.05 eV per atom and volumes by 1.5% on average. Its competing phases and elements may have used any of our builds. Put on one zero, their energies agreed within 0.13 meV per atom in nine of ten, but about one magnetic run in fifty ended in another state."}, "notes": ["A learned potential took the relaxation's first steps, and DFT finished it. No distortion of lower symmetry was looked for, except any that an order of spins or orbitals brings, so the crystal may be unstable against one.", "The hull is built from a list of measured and predicted phases of these elements, in the same method. Most of those were relaxed by a learned potential and then loosely by DFT, which in a few left the potential's cell as it was.", "In our tests the cohesive energies of 22 transition metals missed by 0.4 eV per atom on average, and a compound carries its elements' errors in proportion.", "The states at the Fermi level are averaged over about 0.1 eV.", "A label such as Si1 counts that element's sites, in the structure's order.", "The formation energy is relative to fcc Ca, fcc Rh and diamond Si."], "structure": {"cell": {"a": 7.29, "b": 3.864, "c": 10.187}, "sites": [["Ca", "4c", 0.1364, 0.25, 0.1264], ["Rh", "4c", 0.0096, 0.25, 0.6177], ["Si", "4c", 0.1734, 0.25, 0.8205], ["Si", "4c", 0.1843, 0.25, 0.4247]], "relaxed_in": "r²SCAN", "before_relaxation": {"source": "a calculated one from the Alexandria database", "space_group": "Pnma", "cell": {"a": 7.338, "b": 3.858, "c": 10.263}, "sites": [["Ca", "4c", 0.1365, 0.25, 0.1273], ["Rh", "4c", 0.0086, 0.25, 0.6185], ["Si", "4c", 0.1715, 0.25, 0.8205], ["Si", "4c", 0.1869, 0.25, 0.4265]]}}, "values": {"formation_energy_eV_per_atom": -0.766, "energy_above_hull_meV_per_atom": 51, "cohesive_energy_eV_per_atom": 4.98, "band_gap_eV": 0.0, "states_at_fermi_level_per_eV_per_atom": 0.45, "unenhanced_sommerfeld_coefficient_mJ_per_K2_per_mol_of_atoms": 1.07, "density_g_per_cm3": 4.61, "volume_Å3_per_atom": 17.93, "magnetic_order": "none", "dimensions_of_bonding": 3, "is_polar": false, "nearest_neighbours_Å": {"Rh–Si": 2.34, "Ca–Si": 3.02}, "neighbours": {"Ca": "9 Si at 3.02 to 3.34 Å and 2 Rh at 3.22 Å", "Rh": "5 Si at 2.34 to 2.53 Å, 2 Rh at 3.08 Å and 2 Ca at 3.22 Å", "Si1": "2 Rh at 2.39 and 2.53 Å, 2 Si at 2.44 Å and 5 Ca (2 at 3.02, 2 at 3.09 and 1 at 3.13 Å)", "Si2": "3 Rh (1 at 2.34 and 2 at 2.43 Å), 2 Si at 2.44 Å and 4 Ca (1 at 3.06, 2 at 3.11 and 1 at 3.34 Å)"}, "shortest_distances_of_other_pairs_Å": {"Ca–Ca": 3.78}, "lowest_mixture_of_other_formulas": [{"formula": "CaRh2Si2", "space_group": "I4/mmm", "share_of_atoms": 0.625, "formation_energy_eV_per_atom": -1.046, "structure_is_from": "the Materials Project"}, {"formula": "CaSi2", "space_group": "R-3m", "share_of_atoms": 0.375, "formation_energy_eV_per_atom": -0.431, "structure_is_from": "the Materials Project"}], "energy_above_that_mixture_meV_per_atom": 49}, "notes_on_the_results": {"notes": ["The crystal lies 51 meV per atom above another structure of this formula, one from Alexandria in space group P2_1/m. That structure has a formation energy of −0.817 eV per atom and 18.0 Å³ per atom, and is listed with 8 atoms in its primitive cell. On its own mesh of k-points, that structure's gap is zero in r²SCAN.", "No lower state came from starting with parallel or opposed spins."]}, "run_times": {"relaxation_and_ground_state": ["The learned potential PET-MAD, first guess at the structure, which DFT may not use (16 atoms): 17 s on 4 vCPUs (AMD EPYC).", "r²SCAN single point, 3 runs (16 atoms): from 19 s (144 k-points, light settings) to 22 s (36 k-points, spin-polarised) on 4 vCPUs (Intel Xeon), summing to 62 s.", "r²SCAN single point, 8 runs: from 11 s (16 atoms, 120 k-points, spin-polarised, light settings) to 37 s (32 atoms, 72 k-points, spin-polarised, light settings) on 16 vCPUs (Intel Xeon), summing to 2.7 min.", "r²SCAN relaxation (16 atoms, 144 k-points, 7 steps): 38 s on 16 vCPUs (Intel Xeon).", "r²SCAN single point with band energies (16 atoms, 168 k-points, bands at 167 k-points): 26 s on 16 vCPUs (Intel Xeon).", "Together these used 65 vCPU-minutes."]}}